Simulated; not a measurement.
{"formula": "Mo2Te3Se", "space_group": "Pm", "property": "electric field gradients and quadrupole couplings", "method": {"name": "r²SCAN+rVV10", "program": "dft", "known_error": "In our tests on 74 crystals, 83 quadrupole couplings of various elements lay typically 10% from the measured ones, and within 25% four times in five, though small ones can be far off."}, "notes": ["The gradients are for atoms at rest. Vzz is the tensor's principal value of largest size. A coupling is the size of eQVzz/h, for the isotope's tabulated quadrupole moment Q (Stone, IAEA, INDC(NDS)-0833, 2021). A site's number counts its element's sites in the structure's order.", "Spin–orbit coupling is left out, which can move the gradients at and beside Te. In our tests it moved some heavy elements' by next to nothing, and Bi's in Bi₂Se₃ by over half.", "At Te1, Te2, Te3 and Se, a coarser mesh of k-points may change the gradient by up to a quarter, or by 0.04 × 10²¹ V/m² where it is small."], "caution": "Some of these results are doubtful; see the notes after them.", "structure": {"cell": {"a": 6.31, "b": 3.408, "c": 7.03, "beta": 90.84}, "sites": [["Mo", "1a", 0, 0, 0], ["Mo", "1b", 0.3602, 0.5, 0.0253], ["Te", "1a", 0.2647, 0, 0.3052], ["Te", "1a", 0.607, 0, 0.7964], ["Te", "1b", 0.7516, 0.5, 0.2257], ["Se", "1b", 0.0926, 0.5, 0.7542]], "relaxed_in": "r²SCAN+rVV10", "starting_structure": "a calculated one from the Open Quantum Materials Database"}, "values": {"sites": {"Mo1": {"Vzz_1e21_V_per_m2": -8.45, "asymmetry": 0.71, "Vzz_axis": "towards a neighbouring Te", "isotope": "95Mo", "quadrupole_coupling_size_MHz": 4.5, "highest_NQR_line_MHz": 1.25}, "Mo2": {"Vzz_1e21_V_per_m2": -8.24, "asymmetry": 0.62, "Vzz_axis": "towards a neighbouring Se", "isotope": "95Mo", "quadrupole_coupling_size_MHz": 4.38, "highest_NQR_line_MHz": 1.23}, "Te1": {"Vzz_1e21_V_per_m2": -19.5, "asymmetry": 0.64}, "Te2": {"Vzz_1e21_V_per_m2": 34.9, "asymmetry": 0.64}, "Te3": {"Vzz_1e21_V_per_m2": 31.0, "asymmetry": 0.86}, "Se": {"Vzz_1e21_V_per_m2": -9.27, "asymmetry": 0.09}}}, "ground_state": {"method": "r²SCAN+rVV10", "program": "dft", "energy_above_hull_meV_per_atom": 28, "magnetic_order": "none"}, "notes_on_the_results": {"notes": ["By Löwdin's projections, Mo1's d orbitals hold 5.31 electrons, and dxy + dx²−y² − (dxz + dyz)/2 − dz² is −0.32, with z along the axis of Vzz; Mo2's d orbitals hold 5.37 electrons, and dxy + dx²−y² − (dxz + dyz)/2 − dz² is −0.22, with z along the axis of Vzz. These counts move charge from anions to cations, so they compare only between sites with like neighbours, and to about 0.03 electron. A positive imbalance makes Vzz more positive, but uneven p orbitals, which aren't counted, often outweigh it.", "Where the asymmetry is near 1, Vzz's sign and axis say little.", "The remaining notes are on the crystal's structure and ground state.", "Another structure of this formula, one from the Materials Project in space group P3m1, lies 7 meV per atom below the crystal."]}, "run_times": {"this_property": ["r²SCAN+rVV10 single point with electric field gradients, 2 runs (6 atoms): 22 s (1,200 k-points) and 70 s (2,640 k-points) on 16 vCPUs.", "r²SCAN+rVV10 single point (6 atoms, 576 k-points): 15 s on 16 vCPUs (AMD EPYC).", "Together these used 29 vCPU-minutes."]}}